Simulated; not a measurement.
{"material": "amorphous Ge₀.₆Al₀.₄O₁.₃₁N₀.₃₃ on 4H-SiC", "family": "amorphous insulators on GaN and silicon carbide", "design": {"channel": "4H-SiC", "host": "Ge", "guest": "Al", "share": 0.4, "nitrogen": 0.2}, "what": "one periodic stack of amorphous Ge₀.₆Al₀.₄O₁.₃₁N₀.₃₃ and 4H-SiC(0001), with two interfaces", "formula": "Al17C120Ge26H24N17O64Si120", "method": "Quenched from the melt with the learned potential PET-MAD, and partly relaxed in r²SCAN with the channel's inner planes held. The barriers use this stack's line-up, HSE06 edges for the channel, and dielectric-dependent PBE0 edges for the vibrating glass. The channel is two mirrored halves, whose backs are capped with hydrogen and face each other across a gap.", "check_against_measurements": {"summary": "Barriers for holes were compared with 18 photoemission values from three groups, mostly of simple oxides on GaN. A change of insulator within one group's values was 0.63 eV off, against 1.03 eV for predicting no change, but among the metal oxides alone it was hardly better than predicting no change. Barriers for electrons failed the same check (1.6 eV off, no better than no change), and oxynitrides, the interface's own dipole and the other properties are unchecked.", "properties": {"barrier for holes": {"bar": "missed, with an error in a change of 0.63 eV, where 0.5 was allowed and predicting no change gives 1.03", "least_change_taken_as_resolved": "0.65 eV"}}, "failed": {"barrier for electrons": "an error in a change of 1.63 eV, against a bar of 0.50 and 1.60 for predicting no change"}}, "known_limit": "Against 12 measured cases on GaN and SiC, ten of this method's conduction edges were within about 0.8 eV, as often high as low. MgO's was about 3 eV too low, and that of an oxide of Al and Ti 1.5 eV too high. So a change in the barrier for electrons between insulators was no better than predicting none.", "caveats": ["By our own rule, a cell is partly crystallised if its cations' strongest Bragg peak is over half a perfect crystal's. Glassy ones have 0.15 to 0.4 of it, and some lie between.", "The hybrid's gaps of these glasses can miss those of real films by about 2 eV either way. Silica's is 9.9 eV against a measured 8.9 (Afanas'ev and Stesmans, 2000), and MgO's barriers on GaN are 2.3 eV for holes and 0.1 for electrons, against a measured 1.2 and 2.8 (Supardan and colleagues, 2019)."], "quench_ps": 13.8, "partly_crystallised": false, "strongest_bragg_peak_of_the_cations": 0.191, "barriers_ev": {"electrons": 1.157, "holes": 1.219}, "r2scan_gap_at_one_k_point_ev": 1.992, "largest_force_left_ev_angstrom": 0.113, "structure_from_learned_potential": {"lattice_angstrom": [[9.228, 5.328, 0.0], [-9.228, 5.328, 0.0], [0.0, 0.0, 47.51]], "sites_fractional": [["Si", 0.0008, 0.5008, 0.5771], ["Si", 0.1781, 0.8379, 0.5789], ["Si", 0.9968, 0.9966, 0.5772], ["Si", 0.1591, 0.3291, 0.5781], ["Si", 0.3316, 0.6599, 0.5777], ["Si", 0.3368, 0.1645, 0.5782], ["Si", 0.4983, 0.4985, 0.5777], ["Si", 0.665, 0.8273, 0.5763], ["Si", 0.5035, 0.0022, 0.5725], ["Si", 0.6716, 0.3371, 0.5783], ["Si", 0.8385, 0.6684, 0.5777], ["Si", 0.8302, 0.1617, 0.5743], ["C", 0.1697, 0.668, 0.5646], ["C", 0.3349, 0.0011, 0.5625], ["C", 0.1666, 0.1653, 0.5658], ["C", 0.3291, 0.4942, 0.5641], ["C", 0.4985, 0.8283, 0.564], ["C", 0.5016, 0.333, 0.5651], ["C", 0.6675, 0.6637, 0.5634], ["C", 0.8311, 0.995, 0.5628], ["C", 0.67, 0.1713, 0.5622], ["C", 0.8354, 0.5017, 0.564], ["C", 0.0067, 0.8352, 0.565], ["C", 0.9974, 0.3312, 0.5632], ["Si", 0.1674, 0.6673, 0.5244], ["Si", 0.3326, 0.0001, 0.5234], ["Si", 0.1669, 0.1667, 0.5247], ["Si", 0.3321, 0.4986, 0.5242], ["Si", 0.4992, 0.8313, 0.5237], ["Si", 0.5004, 0.3333, 0.5246], ["Si", 0.6669, 0.6659, 0.524], ["Si", 0.8328, 0.9986, 0.5234], ["Si", 0.6677, 0.1688, 0.523], ["Si", 0.8333, 0.5003, 0.5242], ["Si", 0.0015, 0.8336, 0.5245], ["Si", 0.9999, 0.3334, 0.5237], ["C", 0.1667, 0.5, 0.5107], ["C", 0.3333, 0.8333, 0.5107], ["C", 0.1667, 1.0, 0.5107], ["C", 0.3333, 0.3333, 0.5107], ["C", 0.5, 0.6667, 0.5107], ["C", 0.5, 0.1667, 0.5107], ["C", 0.6667, 0.5, 0.5107], ["C", 0.8333, 0.8333, 0.5107], ["C", 0.6667, 1.0, 0.5107], ["C", 0.8333, 0.3333, 0.5107], ["C", 0.0, 0.6667, 0.5107], ["C", 0.0, 0.1667, 0.5107], ["Si", 0.1667, 0.5, 0.4708], ["Si", 0.3333, 0.8333, 0.4708], ["Si", 0.1667, 1.0, 0.4708], ["Si", 0.3333, 0.3333, 0.4708], ["Si", 0.5, 0.6667, 0.4708], ["Si", 0.5, 0.1667, 0.4708], ["Si", 0.6667, 0.5, 0.4708], ["Si", 0.8333, 0.8333, 0.4708], ["Si", 0.6667, 1.0, 0.4708], ["Si", 0.8333, 0.3333, 0.4708], ["Si", 0.0, 0.6667, 0.4708], ["Si", 0.0, 0.1667, 0.4708], ["C", 0.1667, 0.6667, 0.4575], ["C", 0.3333, 0.0, 0.4575], ["C", 0.1667, 0.1667, 0.4575], ["C", 0.3333, 0.5, 0.4575], ["C", 0.5, 0.8333, 0.4575], ["C", 0.5, 0.3333, 0.4575], ["C", 0.6667, 0.6667, 0.4575], ["C", 0.8333, 0.0, 0.4575], ["C", 0.6667, 0.1667, 0.4575], ["C", 0.8333, 0.5, 0.4575], ["C", 0.0, 0.8333, 0.4575], ["C", 0.0, 0.3333, 0.4575], ["Si", 0.1667, 0.6667, 0.4178], ["Si", 0.3333, 0.0, 0.4178], ["Si", 0.1667, 0.1667, 0.4178], ["Si", 0.3333, 0.5, 0.4178], ["Si", 0.5, 0.8333, 0.4178], ["Si", 0.5, 0.3333, 0.4178], ["Si", 0.6667, 0.6667, 0.4178], ["Si", 0.8333, 0.0, 0.4178], ["Si", 0.6667, 0.1667, 0.4178], ["Si", 0.8333, 0.5, 0.4178], ["Si", 0.0, 0.8333, 0.4178], ["Si", 0.0, 0.3333, 0.4178], ["C", 1.0, 0.5, 0.4047], ["C", 0.1667, 0.8333, 0.4047], ["C", 0.0, 0.0, 0.4047], ["C", 0.1667, 0.3333, 0.4047], ["C", 0.3333, 0.6667, 0.4047], ["C", 0.3333, 0.1667, 0.4047], ["C", 0.5, 0.5, 0.4047], ["C", 0.6667, 0.8333, 0.4047], ["C", 0.5, 1.0, 0.4047], ["C", 0.6667, 0.3333, 0.4047], ["C", 0.8333, 0.6667, 0.4047], ["C", 0.8333, 0.1667, 0.4047], ["Si", 1.0, 0.5, 0.3648], ["Si", 0.1667, 0.8333, 0.3648], ["Si", 0.0, 0.0, 0.3648], ["Si", 0.1667, 0.3333, 0.3648], ["Si", 0.3333, 0.6667, 0.3648], ["Si", 0.3333, 0.1667, 0.3648], ["Si", 0.5, 0.5, 0.3648], ["Si", 0.6667, 0.8333, 0.3648], ["Si", 0.5, 1.0, 0.3648], ["Si", 0.6667, 0.3333, 0.3648], ["Si", 0.8333, 0.6667, 0.3648], ["Si", 0.8333, 0.1667, 0.3648], ["C", 0.1667, 0.6667, 0.3516], ["C", 0.3333, 0.0, 0.3516], ["C", 0.1667, 0.1667, 0.3516], ["C", 0.3333, 0.5, 0.3516], ["C", 0.5, 0.8333, 0.3516], ["C", 0.5, 0.3333, 0.3516], ["C", 0.6667, 0.6667, 0.3516], ["C", 0.8333, 0.0, 0.3516], ["C", 0.6667, 0.1667, 0.3516], ["C", 0.8333, 0.5, 0.3516], ["C", 0.0, 0.8333, 0.3516], ["C", 0.0, 0.3333, 0.3516], ["H", 0.1667, 0.6667, 0.329], ["H", 0.3333, 0.0, 0.329], ["H", 0.1667, 0.1667, 0.329], ["H", 0.3333, 0.5, 0.329], ["H", 0.5, 0.8333, 0.329], ["H", 0.5, 0.3333, 0.329], ["H", 0.6667, 0.6667, 0.329], ["H", 0.8333, 0.0, 0.329], ["H", 0.6667, 0.1667, 0.329], ["H", 0.8333, 0.5, 0.329], ["H", 0.0, 0.8333, 0.329], ["H", 0.0, 0.3333, 0.329], ["Si", 0.9947, 0.4993, 0.9993], ["Si", 0.1677, 0.8444, 0.9977], ["Si", 0.997, 0.005, 0.0015], ["Si", 0.167, 0.3402, 0.9998], ["Si", 0.3281, 0.6689, 0.9984], ["Si", 0.3341, 0.1723, 0.0025], ["Si", 0.5018, 0.5102, 0.0], ["Si", 0.6669, 0.8378, 0.0015], ["Si", 0.4989, 0.0017, 0.0012], ["Si", 0.6664, 0.3393, 0.0014], ["Si", 0.831, 0.672, 0.9991], ["Si", 0.8349, 0.171, 0.0018], ["C", 0.1622, 0.6716, 0.0112], ["C", 0.3334, 0.004, 0.0138], ["C", 0.1654, 0.1708, 0.0134], ["C", 0.3333, 0.5058, 0.013], ["C", 0.4966, 0.8336, 0.013], ["C", 0.5002, 0.3397, 0.0137], ["C", 0.6674, 0.6719, 0.0141], ["C", 0.8324, 0.0043, 0.0145], ["C", 0.6664, 0.1706, 0.0131], ["C", 0.8333, 0.5053, 0.0128], ["C", 0.9999, 0.8381, 0.0121], ["C", 0.9998, 0.3378, 0.0139], ["Si", 0.1657, 0.6677, 0.0521], ["Si", 0.333, 0.9999, 0.0533], ["Si", 0.1663, 0.1676, 0.0533], ["Si", 0.3335, 0.5015, 0.0527], ["Si", 0.4987, 0.8323, 0.0529], ["Si", 0.5002, 0.3348, 0.0534], ["Si", 0.6666, 0.6673, 0.0533], ["Si", 0.8333, 0.0005, 0.0538], ["Si", 0.6666, 0.1673, 0.0533], ["Si", 0.8338, 0.5013, 0.053], ["Si", 0.0002, 0.8337, 0.0526], ["Si", 0.0004, 0.3346, 0.0533], ["C", 0.1667, 0.5, 0.0661], ["C", 0.3333, 0.8333, 0.0661], ["C", 0.1667, 1.0, 0.0661], ["C", 0.3333, 0.3333, 0.0661], ["C", 0.5, 0.6667, 0.0661], ["C", 0.5, 0.1667, 0.0661], ["C", 0.6667, 0.5, 0.0661], ["C", 0.8333, 0.8333, 0.0661], ["C", 0.6667, 1.0, 0.0661], ["C", 0.8333, 0.3333, 0.0661], ["C", 0.0, 0.6667, 0.0661], ["C", 0.0, 0.1667, 0.0661], ["Si", 0.1667, 0.5, 0.106], ["Si", 0.3333, 0.8333, 0.106], ["Si", 0.1667, 1.0, 0.106], ["Si", 0.3333, 0.3333, 0.106], ["Si", 0.5, 0.6667, 0.106], ["Si", 0.5, 0.1667, 0.106], ["Si", 0.6667, 0.5, 0.106], ["Si", 0.8333, 0.8333, 0.106], ["Si", 0.6667, 1.0, 0.106], ["Si", 0.8333, 0.3333, 0.106], ["Si", 0.0, 0.6667, 0.106], ["Si", 0.0, 0.1667, 0.106], ["C", 0.1667, 0.6667, 0.1193], ["C", 0.3333, 0.0, 0.1193], ["C", 0.1667, 0.1667, 0.1193], ["C", 0.3333, 0.5, 0.1193], ["C", 0.5, 0.8333, 0.1193], ["C", 0.5, 0.3333, 0.1193], ["C", 0.6667, 0.6667, 0.1193], ["C", 0.8333, 0.0, 0.1193], ["C", 0.6667, 0.1667, 0.1193], ["C", 0.8333, 0.5, 0.1193], ["C", 0.0, 0.8333, 0.1193], ["C", 0.0, 0.3333, 0.1193], ["Si", 0.1667, 0.6667, 0.159], ["Si", 0.3333, 0.0, 0.159], ["Si", 0.1667, 0.1667, 0.159], ["Si", 0.3333, 0.5, 0.159], ["Si", 0.5, 0.8333, 0.159], ["Si", 0.5, 0.3333, 0.159], ["Si", 0.6667, 0.6667, 0.159], ["Si", 0.8333, 0.0, 0.159], ["Si", 0.6667, 0.1667, 0.159], ["Si", 0.8333, 0.5, 0.159], ["Si", 0.0, 0.8333, 0.159], ["Si", 0.0, 0.3333, 0.159], ["C", 1.0, 0.5, 0.1721], ["C", 0.1667, 0.8333, 0.1721], ["C", 0.0, 0.0, 0.1721], ["C", 0.1667, 0.3333, 0.1721], ["C", 0.3333, 0.6667, 0.1721], ["C", 0.3333, 0.1667, 0.1721], ["C", 0.5, 0.5, 0.1721], ["C", 0.6667, 0.8333, 0.1721], ["C", 0.5, 1.0, 0.1721], ["C", 0.6667, 0.3333, 0.1721], ["C", 0.8333, 0.6667, 0.1721], ["C", 0.8333, 0.1667, 0.1721], ["Si", 1.0, 0.5, 0.212], ["Si", 0.1667, 0.8333, 0.212], ["Si", 0.0, 0.0, 0.212], ["Si", 0.1667, 0.3333, 0.212], ["Si", 0.3333, 0.6667, 0.212], ["Si", 0.3333, 0.1667, 0.212], ["Si", 0.5, 0.5, 0.212], ["Si", 0.6667, 0.8333, 0.212], ["Si", 0.5, 1.0, 0.212], ["Si", 0.6667, 0.3333, 0.212], ["Si", 0.8333, 0.6667, 0.212], ["Si", 0.8333, 0.1667, 0.212], ["C", 0.1667, 0.6667, 0.2253], ["C", 0.3333, 0.0, 0.2253], ["C", 0.1667, 0.1667, 0.2253], ["C", 0.3333, 0.5, 0.2253], ["C", 0.5, 0.8333, 0.2253], ["C", 0.5, 0.3333, 0.2253], ["C", 0.6667, 0.6667, 0.2253], ["C", 0.8333, 0.0, 0.2253], ["C", 0.6667, 0.1667, 0.2253], ["C", 0.8333, 0.5, 0.2253], ["C", 0.0, 0.8333, 0.2253], ["C", 0.0, 0.3333, 0.2253], ["H", 0.1667, 0.6667, 0.2478], ["H", 0.3333, 0.0, 0.2478], ["H", 0.1667, 0.1667, 0.2478], ["H", 0.3333, 0.5, 0.2478], ["H", 0.5, 0.8333, 0.2478], ["H", 0.5, 0.3333, 0.2478], ["H", 0.6667, 0.6667, 0.2478], ["H", 0.8333, 0.0, 0.2478], ["H", 0.6667, 0.1667, 0.2478], ["H", 0.8333, 0.5, 0.2478], ["H", 0.0, 0.8333, 0.2478], ["H", 0.0, 0.3333, 0.2478], ["O", 0.6222, 0.8724, 0.8629], ["N", 0.6844, 0.8442, 0.9655], ["O", 0.6586, 0.809, 0.6115], ["O", 0.2874, 0.0097, 0.6678], ["Ge", 0.7917, 0.1764, 0.7951], ["O", 0.8557, 0.2363, 0.6537], ["Ge", 0.678, 0.6376, 0.6928], ["Al", 0.5139, 0.6566, 0.6322], ["O", 0.6727, 0.497, 0.8093], ["O", 0.6795, 0.7133, 0.9131], ["O", 0.1787, 0.1431, 0.9189], ["O", 0.8141, 0.1388, 0.6091], ["O", 0.1053, 0.8528, 0.8831], ["O", 0.7906, 0.6148, 0.8675], ["Ge", 0.5523, 0.1832, 0.9042], ["O", 0.1401, 0.4321, 0.8523], ["Ge", 0.7548, 0.5229, 0.6356], ["Ge", 0.3833, 0.5603, 0.7474], ["N", 0.6908, 0.3433, 0.6153], ["O", 0.9668, 0.9914, 0.6116], ["O", 0.3421, 0.6942, 0.8798], ["O", 0.847, 0.5024, 0.665], ["O", 0.479, 0.9275, 0.706], ["Al", 0.8113, 0.3704, 0.9411], ["Ge", 0.8973, 0.2273, 0.7307], ["O", 0.4159, 0.6213, 0.712], ["O", 0.4866, 0.3023, 0.9176], ["Ge", 0.4377, 0.049, 0.8173], ["Al", 0.7614, 0.907, 0.8356], ["Ge", 0.7904, 0.5381, 0.7463], ["O", 0.5369, 0.2411, 0.6991], ["O", 0.5348, 0.6209, 0.7674], ["O", 0.3425, 0.3717, 0.7415], ["Ge", 0.4707, 0.0691, 0.6877], ["O", 0.4934, 0.5075, 0.6117], ["O", 0.6637, 0.35, 0.9664], ["Ge", 0.5131, 0.7883, 0.6944], ["N", 0.6361, 0.1854, 0.8081], ["O", 0.3285, 0.6329, 0.613], ["Al", 0.3166, 0.2591, 0.8966], ["Ge", 0.581, 0.3115, 0.7952], ["O", 0.8398, 0.1652, 0.9671], ["N", 0.889, 0.4652, 0.8455], ["O", 0.1085, 0.6046, 0.8037], ["N", 0.3948, 0.998, 0.91], ["O", 0.7053, 0.7545, 0.8172], ["N", 0.6656, 0.51, 0.7171], ["O", 0.1652, 0.3536, 0.9661], ["Al", 0.0632, 0.481, 0.7696], ["N", 0.3908, 0.1901, 0.8047], ["O", 0.7697, 0.1524, 0.7578], ["O", 0.6441, 0.2821, 0.8743], ["N", 0.3152, 0.9208, 0.7896], ["Ge", 0.292, 0.0725, 0.7732], ["N", 0.9605, 0.1133, 0.7159], ["Al", 0.1623, 0.0501, 0.948], ["O", 0.9609, 0.3429, 0.7979], ["Ge", 0.8017, 0.4545, 0.8789], ["Ge", 0.1621, 0.0697, 0.6773], ["N", 0.1823, 0.8868, 0.9613], ["O", 0.9698, 0.7675, 0.8275], ["O", 0.8272, 0.685, 0.7671], ["Ge", 0.4371, 0.8109, 0.8523], ["O", 0.3439, 0.1509, 0.6128], ["O", 0.4709, 0.7368, 0.6597], ["O", 0.1294, 0.4859, 0.9129], ["Ge", 0.9309, 0.4018, 0.6731], ["O", 0.0723, 0.3314, 0.7473], ["Ge", 0.6931, 0.1829, 0.631], ["O", 0.8663, 0.3341, 0.7069], ["O", 0.1173, 0.1696, 0.6558], ["N", 0.5167, 0.5151, 0.9638], ["N", 0.4029, 0.9588, 0.8508], ["O", 0.4126, 0.7428, 0.8176], ["N", 0.696, 0.8131, 0.7044], ["O", 0.8502, 0.492, 0.9139], ["O", 0.4014, 0.135, 0.7443], ["N", 0.8484, 0.6819, 0.6135], ["O", 0.3388, 0.1853, 0.9674], ["Al", 0.4977, 0.3439, 0.9525], ["O", 0.8213, 0.6753, 0.9648], ["Al", 0.4917, 0.3114, 0.729], ["Ge", 0.6673, 0.6791, 0.9484], ["O", 0.8149, 0.0603, 0.8162], ["Al", 0.9564, 0.8049, 0.8635], ["Al", 0.155, 0.4978, 0.6285], ["O", 0.8362, 0.9721, 0.6552], ["Ge", 0.2877, 0.7361, 0.7915], ["N", 0.6746, 0.6319, 0.655], ["Al", 0.1596, 0.4948, 0.948], ["Ge", 0.2345, 0.5033, 0.8831], ["Ge", 0.8219, 0.0116, 0.9494], ["Al", 0.8181, 0.826, 0.6309], ["O", 0.3423, 0.158, 0.872], ["O", 0.0164, 0.5073, 0.611], ["O", 0.6921, 0.2029, 0.9262], ["Ge", 0.3722, 0.0163, 0.6294], ["O", 0.2201, 0.8585, 0.6133], ["O", 0.5192, 0.023, 0.6062], ["O", 0.9955, 0.0175, 0.9659], ["N", 0.2595, 0.6077, 0.7632], ["O", 0.0018, 0.9062, 0.6874], ["O", 0.9808, 0.4711, 0.964], ["Ge", 0.8698, 0.9608, 0.6924], ["Al", 0.2829, 0.9767, 0.8769], ["Ge", 0.3493, 0.9269, 0.9437], ["O", 0.1383, 0.0914, 0.7639], ["O", 0.3016, 0.6592, 0.9639], ["Al", 0.6808, 0.6616, 0.7874], ["O", 0.9305, 0.5027, 0.7517], ["N", 0.5345, 0.0742, 0.6528], ["Ge", 0.1522, 0.2071, 0.7354], ["O", 0.6254, 0.3732, 0.7599], ["O", 0.867, 0.9052, 0.8655], ["O", 0.1132, 0.485, 0.6643], ["O", 0.246, 0.1789, 0.7065], ["O", 0.3396, 0.4286, 0.8917], ["Al", 0.9689, 0.1422, 0.6345], ["Ge", 0.8368, 0.5887, 0.8302], ["Al", 0.7335, 0.866, 0.8916], ["O", 0.1255, 0.3246, 0.6131], ["O", 0.4971, 0.9955, 0.9667], ["O", 0.8181, 0.0162, 0.9142], ["Al", 0.0359, 0.4587, 0.8286]]}, "structure_after_r2scan": {"lattice_angstrom": [[9.228, 5.328, 0.0], [-9.228, 5.328, 0.0], [0.0, 0.0, 47.51]], "sites_fractional": [["Si", 0.0013, 0.4986, 0.577], ["Si", 0.1782, 0.8355, 0.5786], ["Si", 0.9968, 0.9945, 0.5769], ["Si", 0.1594, 0.3266, 0.5778], ["Si", 0.3314, 0.6578, 0.5775], ["Si", 0.3369, 0.1623, 0.5782], ["Si", 0.4982, 0.4958, 0.5773], ["Si", 0.6651, 0.8251, 0.5762], ["Si", 0.5037, 0.0004, 0.5723], ["Si", 0.6714, 0.3337, 0.5781], ["Si", 0.8383, 0.6653, 0.5776], ["Si", 0.8301, 0.1591, 0.5741], ["C", 0.1695, 0.6659, 0.5643], ["C", 0.3351, 0.9992, 0.5623], ["C", 0.1669, 0.1631, 0.5657], ["C", 0.3294, 0.4924, 0.5638], ["C", 0.4988, 0.8269, 0.564], ["C", 0.5016, 0.3306, 0.5649], ["C", 0.6677, 0.6619, 0.5633], ["C", 0.8313, 0.993, 0.5626], ["C", 0.6702, 0.1688, 0.5619], ["C", 0.8354, 0.499, 0.564], ["C", 0.0063, 0.833, 0.565], ["C", 0.9973, 0.3291, 0.5631], ["Si", 0.1674, 0.667, 0.5243], ["Si", 0.3326, 0.9998, 0.5234], ["Si", 0.167, 0.1663, 0.5247], ["Si", 0.332, 0.4982, 0.5241], ["Si", 0.4992, 0.8309, 0.5238], ["Si", 0.5005, 0.3329, 0.5246], ["Si", 0.667, 0.6656, 0.524], ["Si", 0.8327, 0.9981, 0.5234], ["Si", 0.6679, 0.1686, 0.523], ["Si", 0.8333, 0.4998, 0.5242], ["Si", 0.0015, 0.8333, 0.5246], ["Si", 0.9997, 0.333, 0.5237], ["C", 0.1667, 0.5, 0.5107], ["C", 0.3333, 0.8333, 0.5107], ["C", 0.1667, 1.0, 0.5107], ["C", 0.3333, 0.3333, 0.5107], ["C", 0.5, 0.6667, 0.5107], ["C", 0.5, 0.1667, 0.5107], ["C", 0.6667, 0.5, 0.5107], ["C", 0.8333, 0.8333, 0.5107], ["C", 0.6667, 1.0, 0.5107], ["C", 0.8333, 0.3333, 0.5107], ["C", 0.0, 0.6667, 0.5107], ["C", 0.0, 0.1667, 0.5107], ["Si", 0.1667, 0.5, 0.4708], ["Si", 0.3333, 0.8333, 0.4708], ["Si", 0.1667, 1.0, 0.4708], ["Si", 0.3333, 0.3333, 0.4708], ["Si", 0.5, 0.6667, 0.4708], ["Si", 0.5, 0.1667, 0.4708], ["Si", 0.6667, 0.5, 0.4708], ["Si", 0.8333, 0.8333, 0.4708], ["Si", 0.6667, 1.0, 0.4708], ["Si", 0.8333, 0.3333, 0.4708], ["Si", 0.0, 0.6667, 0.4708], ["Si", 0.0, 0.1667, 0.4708], ["C", 0.1667, 0.6667, 0.4575], ["C", 0.3333, 0.0, 0.4575], ["C", 0.1667, 0.1667, 0.4575], ["C", 0.3333, 0.5, 0.4575], ["C", 0.5, 0.8333, 0.4575], ["C", 0.5, 0.3333, 0.4575], ["C", 0.6667, 0.6667, 0.4575], ["C", 0.8333, 0.0, 0.4575], ["C", 0.6667, 0.1667, 0.4575], ["C", 0.8333, 0.5, 0.4575], ["C", 0.0, 0.8333, 0.4575], ["C", 0.0, 0.3333, 0.4575], ["Si", 0.1667, 0.6667, 0.4178], ["Si", 0.3333, 0.0, 0.4178], ["Si", 0.1667, 0.1667, 0.4178], ["Si", 0.3333, 0.5, 0.4178], ["Si", 0.5, 0.8333, 0.4178], ["Si", 0.5, 0.3333, 0.4178], ["Si", 0.6667, 0.6667, 0.4178], ["Si", 0.8333, 0.0, 0.4178], ["Si", 0.6667, 0.1667, 0.4178], ["Si", 0.8333, 0.5, 0.4178], ["Si", 0.0, 0.8333, 0.4178], ["Si", 0.0, 0.3333, 0.4178], ["C", 1.0, 0.5, 0.4047], ["C", 0.1667, 0.8333, 0.4047], ["C", 0.0, 0.0, 0.4047], ["C", 0.1667, 0.3333, 0.4047], ["C", 0.3333, 0.6667, 0.4047], ["C", 0.3333, 0.1667, 0.4047], ["C", 0.5, 0.5, 0.4047], ["C", 0.6667, 0.8333, 0.4047], ["C", 0.5, 1.0, 0.4047], ["C", 0.6667, 0.3333, 0.4047], ["C", 0.8333, 0.6667, 0.4047], ["C", 0.8333, 0.1667, 0.4047], ["Si", 1.0, 0.5, 0.3648], ["Si", 0.1667, 0.8333, 0.3648], ["Si", 0.0, 0.0, 0.3648], ["Si", 0.1667, 0.3333, 0.3648], ["Si", 0.3333, 0.6667, 0.3648], ["Si", 0.3333, 0.1667, 0.3648], ["Si", 0.5, 0.5, 0.3648], ["Si", 0.6667, 0.8333, 0.3648], ["Si", 0.5, 1.0, 0.3648], ["Si", 0.6667, 0.3333, 0.3648], ["Si", 0.8333, 0.6667, 0.3648], ["Si", 0.8333, 0.1667, 0.3648], ["C", 0.1667, 0.6667, 0.3516], ["C", 0.3333, 0.0, 0.3516], ["C", 0.1667, 0.1667, 0.3516], ["C", 0.3333, 0.5, 0.3516], ["C", 0.5, 0.8333, 0.3516], ["C", 0.5, 0.3333, 0.3516], ["C", 0.6667, 0.6667, 0.3516], ["C", 0.8333, 0.0, 0.3516], ["C", 0.6667, 0.1667, 0.3516], ["C", 0.8333, 0.5, 0.3516], ["C", 0.0, 0.8333, 0.3516], ["C", 0.0, 0.3333, 0.3516], ["H", 0.1667, 0.6667, 0.329], ["H", 0.3333, 0.0, 0.329], ["H", 0.1667, 0.1667, 0.329], ["H", 0.3333, 0.5, 0.329], ["H", 0.5, 0.8333, 0.329], ["H", 0.5, 0.3333, 0.329], ["H", 0.6667, 0.6667, 0.329], ["H", 0.8333, 0.0, 0.329], ["H", 0.6667, 0.1667, 0.329], ["H", 0.8333, 0.5, 0.329], ["H", 0.0, 0.8333, 0.329], ["H", 0.0, 0.3333, 0.329], ["Si", 0.9938, 0.4965, 0.9989], ["Si", 0.1675, 0.8413, 0.9978], ["Si", 0.9969, 0.003, 0.0011], ["Si", 0.1666, 0.3385, 0.9997], ["Si", 0.3277, 0.6679, 0.9983], ["Si", 0.3327, 0.1696, 0.0023], ["Si", 0.5007, 0.507, 0.9996], ["Si", 0.666, 0.8356, 0.0011], ["Si", 0.4989, 0.0008, 0.0012], ["Si", 0.6665, 0.3372, 0.0009], ["Si", 0.8309, 0.67, 0.999], ["Si", 0.8346, 0.1686, 0.0012], ["C", 0.1615, 0.6687, 0.0113], ["C", 0.333, 0.0025, 0.0139], ["C", 0.1648, 0.1693, 0.0133], ["C", 0.3332, 0.5045, 0.0128], ["C", 0.4965, 0.8324, 0.013], ["C", 0.4997, 0.3373, 0.0134], ["C", 0.6666, 0.6696, 0.0139], ["C", 0.8321, 0.0023, 0.0142], ["C", 0.667, 0.1696, 0.013], ["C", 0.8329, 0.5034, 0.0126], ["C", 0.9994, 0.8362, 0.0121], ["C", 0.999, 0.3354, 0.0137], ["Si", 0.1654, 0.667, 0.0521], ["Si", 0.3329, 0.9998, 0.0532], ["Si", 0.166, 0.1672, 0.0532], ["Si", 0.3336, 0.5014, 0.0526], ["Si", 0.4987, 0.8319, 0.0529], ["Si", 0.5001, 0.3342, 0.0532], ["Si", 0.6664, 0.6669, 0.0531], ["Si", 0.8333, 0.0002, 0.0536], ["Si", 0.6668, 0.1672, 0.0531], ["Si", 0.8338, 0.5009, 0.0527], ["Si", 0.0001, 0.8334, 0.0525], ["Si", 1.0, 0.3339, 0.0531], ["C", 0.1667, 0.5, 0.0661], ["C", 0.3333, 0.8333, 0.0661], ["C", 0.1667, 1.0, 0.0661], ["C", 0.3333, 0.3333, 0.0661], ["C", 0.5, 0.6667, 0.0661], ["C", 0.5, 0.1667, 0.0661], ["C", 0.6667, 0.5, 0.0661], ["C", 0.8333, 0.8333, 0.0661], ["C", 0.6667, 1.0, 0.0661], ["C", 0.8333, 0.3333, 0.0661], ["C", 0.0, 0.6667, 0.0661], ["C", 0.0, 0.1667, 0.0661], ["Si", 0.1667, 0.5, 0.106], ["Si", 0.3333, 0.8333, 0.106], ["Si", 0.1667, 1.0, 0.106], ["Si", 0.3333, 0.3333, 0.106], ["Si", 0.5, 0.6667, 0.106], ["Si", 0.5, 0.1667, 0.106], ["Si", 0.6667, 0.5, 0.106], ["Si", 0.8333, 0.8333, 0.106], ["Si", 0.6667, 1.0, 0.106], ["Si", 0.8333, 0.3333, 0.106], ["Si", 0.0, 0.6667, 0.106], ["Si", 0.0, 0.1667, 0.106], ["C", 0.1667, 0.6667, 0.1193], ["C", 0.3333, 0.0, 0.1193], ["C", 0.1667, 0.1667, 0.1193], ["C", 0.3333, 0.5, 0.1193], ["C", 0.5, 0.8333, 0.1193], ["C", 0.5, 0.3333, 0.1193], ["C", 0.6667, 0.6667, 0.1193], ["C", 0.8333, 0.0, 0.1193], ["C", 0.6667, 0.1667, 0.1193], ["C", 0.8333, 0.5, 0.1193], ["C", 0.0, 0.8333, 0.1193], ["C", 0.0, 0.3333, 0.1193], ["Si", 0.1667, 0.6667, 0.159], ["Si", 0.3333, 0.0, 0.159], ["Si", 0.1667, 0.1667, 0.159], ["Si", 0.3333, 0.5, 0.159], ["Si", 0.5, 0.8333, 0.159], ["Si", 0.5, 0.3333, 0.159], ["Si", 0.6667, 0.6667, 0.159], ["Si", 0.8333, 0.0, 0.159], ["Si", 0.6667, 0.1667, 0.159], ["Si", 0.8333, 0.5, 0.159], ["Si", 0.0, 0.8333, 0.159], ["Si", 0.0, 0.3333, 0.159], ["C", 1.0, 0.5, 0.1721], ["C", 0.1667, 0.8333, 0.1721], ["C", 0.0, 0.0, 0.1721], ["C", 0.1667, 0.3333, 0.1721], ["C", 0.3333, 0.6667, 0.1721], ["C", 0.3333, 0.1667, 0.1721], ["C", 0.5, 0.5, 0.1721], ["C", 0.6667, 0.8333, 0.1721], ["C", 0.5, 1.0, 0.1721], ["C", 0.6667, 0.3333, 0.1721], ["C", 0.8333, 0.6667, 0.1721], ["C", 0.8333, 0.1667, 0.1721], ["Si", 1.0, 0.5, 0.212], ["Si", 0.1667, 0.8333, 0.212], ["Si", 0.0, 0.0, 0.212], ["Si", 0.1667, 0.3333, 0.212], ["Si", 0.3333, 0.6667, 0.212], ["Si", 0.3333, 0.1667, 0.212], ["Si", 0.5, 0.5, 0.212], ["Si", 0.6667, 0.8333, 0.212], ["Si", 0.5, 1.0, 0.212], ["Si", 0.6667, 0.3333, 0.212], ["Si", 0.8333, 0.6667, 0.212], ["Si", 0.8333, 0.1667, 0.212], ["C", 0.1667, 0.6667, 0.2253], ["C", 0.3333, 0.0, 0.2253], ["C", 0.1667, 0.1667, 0.2253], ["C", 0.3333, 0.5, 0.2253], ["C", 0.5, 0.8333, 0.2253], ["C", 0.5, 0.3333, 0.2253], ["C", 0.6667, 0.6667, 0.2253], ["C", 0.8333, 0.0, 0.2253], ["C", 0.6667, 0.1667, 0.2253], ["C", 0.8333, 0.5, 0.2253], ["C", 0.0, 0.8333, 0.2253], ["C", 0.0, 0.3333, 0.2253], ["H", 0.1667, 0.6667, 0.2478], ["H", 0.3333, 0.0, 0.2478], ["H", 0.1667, 0.1667, 0.2478], ["H", 0.3333, 0.5, 0.2478], ["H", 0.5, 0.8333, 0.2478], ["H", 0.5, 0.3333, 0.2478], ["H", 0.6667, 0.6667, 0.2478], ["H", 0.8333, 0.0, 0.2478], ["H", 0.6667, 0.1667, 0.2478], ["H", 0.8333, 0.5, 0.2478], ["H", 0.0, 0.8333, 0.2478], ["H", 0.0, 0.3333, 0.2478], ["O", 0.6274, 0.8458, 0.8606], ["N", 0.6834, 0.8401, 0.965], ["O", 0.6588, 0.8032, 0.6116], ["O", 0.2874, 0.0013, 0.6672], ["Ge", 0.7866, 0.1496, 0.7943], ["O", 0.857, 0.2265, 0.6532], ["Ge", 0.6714, 0.6169, 0.6935], ["Al", 0.5144, 0.6484, 0.6319], ["O", 0.6544, 0.4705, 0.809], ["O", 0.6802, 0.7049, 0.9131], ["O", 0.1736, 0.1171, 0.9173], ["O", 0.811, 0.1312, 0.6087], ["O", 0.1121, 0.8339, 0.8855], ["O", 0.7904, 0.6132, 0.8688], ["Ge", 0.5431, 0.1675, 0.9025], ["O", 0.1101, 0.4091, 0.8532], ["Ge", 0.756, 0.5145, 0.6358], ["Ge", 0.3834, 0.5402, 0.7471], ["N", 0.6917, 0.3371, 0.6153], ["O", 0.9649, 0.9864, 0.6112], ["O", 0.347, 0.6633, 0.8774], ["O", 0.8485, 0.4905, 0.6648], ["O", 0.4737, 0.9064, 0.7053], ["Al", 0.807, 0.3624, 0.9398], ["Ge", 0.8978, 0.2109, 0.7306], ["O", 0.4232, 0.5974, 0.7112], ["O", 0.4815, 0.2896, 0.9178], ["Ge", 0.435, 0.0208, 0.8171], ["Al", 0.7707, 0.8815, 0.8346], ["Ge", 0.7849, 0.5081, 0.7467], ["O", 0.5377, 0.2233, 0.6999], ["O", 0.5358, 0.6191, 0.7676], ["O", 0.3441, 0.3522, 0.7431], ["Ge", 0.4696, 0.0524, 0.6878], ["O", 0.4931, 0.5022, 0.6112], ["O", 0.6633, 0.346, 0.9659], ["Ge", 0.5128, 0.7699, 0.6945], ["N", 0.6323, 0.1577, 0.8079], ["O", 0.3282, 0.6297, 0.6126], ["Al", 0.3148, 0.2334, 0.8961], ["Ge", 0.578, 0.2871, 0.7964], ["O", 0.84, 0.1606, 0.9664], ["N", 0.8713, 0.4619, 0.8421], ["O", 0.1108, 0.5807, 0.8026], ["N", 0.4052, 0.969, 0.9105], ["O", 0.727, 0.7182, 0.8189], ["N", 0.6622, 0.4892, 0.7177], ["O", 0.167, 0.3544, 0.9661], ["Al", 0.0619, 0.4573, 0.7702], ["N", 0.3866, 0.161, 0.8049], ["O", 0.7661, 0.1331, 0.7569], ["O", 0.6452, 0.2738, 0.8737], ["N", 0.3152, 0.8957, 0.7888], ["Ge", 0.288, 0.0458, 0.7732], ["N", 0.9606, 0.0971, 0.7159], ["Al", 0.1626, 0.0374, 0.9479], ["O", 0.9526, 0.3176, 0.7985], ["Ge", 0.7997, 0.4468, 0.8772], ["Ge", 0.1622, 0.0612, 0.6771], ["N", 0.1843, 0.8794, 0.9614], ["O", 0.9863, 0.763, 0.8298], ["O", 0.8217, 0.6539, 0.7681], ["Ge", 0.4408, 0.7828, 0.8505], ["O", 0.3441, 0.1471, 0.6127], ["O", 0.4667, 0.7206, 0.6598], ["O", 0.1387, 0.4733, 0.9129], ["Ge", 0.9333, 0.3908, 0.673], ["O", 0.0712, 0.3093, 0.7482], ["Ge", 0.6913, 0.1745, 0.6307], ["O", 0.8693, 0.3176, 0.7064], ["O", 0.1176, 0.1609, 0.6553], ["N", 0.5154, 0.5095, 0.9633], ["N", 0.4003, 0.926, 0.85], ["O", 0.4199, 0.72, 0.8154], ["N", 0.6956, 0.7966, 0.704], ["O", 0.858, 0.4832, 0.912], ["O", 0.3931, 0.1079, 0.7436], ["N", 0.8474, 0.6751, 0.6136], ["O", 0.3347, 0.1813, 0.9672], ["Al", 0.4959, 0.3367, 0.9523], ["O", 0.8211, 0.6717, 0.9646], ["Al", 0.4866, 0.2877, 0.7298], ["Ge", 0.6667, 0.6742, 0.9486], ["O", 0.8011, 0.014, 0.8109], ["Al", 0.9673, 0.7944, 0.8655], ["Al", 0.1561, 0.493, 0.6281], ["O", 0.8361, 0.9613, 0.6554], ["Ge", 0.2891, 0.7125, 0.7903], ["N", 0.6725, 0.6166, 0.6554], ["Al", 0.1581, 0.4928, 0.948], ["Ge", 0.2249, 0.4754, 0.8816], ["Ge", 0.8211, 0.0063, 0.9489], ["Al", 0.819, 0.8197, 0.6306], ["O", 0.3658, 0.1305, 0.8759], ["O", 0.0181, 0.504, 0.6108], ["O", 0.6868, 0.1955, 0.9252], ["Ge", 0.3714, 0.0121, 0.6294], ["O", 0.2212, 0.8552, 0.6129], ["O", 0.5198, 0.0251, 0.6059], ["O", 0.9963, 0.0129, 0.9654], ["N", 0.257, 0.5875, 0.7613], ["O", 0.0042, 0.8948, 0.6867], ["O", 0.9799, 0.4677, 0.9634], ["Ge", 0.8692, 0.9445, 0.6925], ["Al", 0.2913, 0.9425, 0.8786], ["Ge", 0.3487, 0.9041, 0.9445], ["O", 0.1349, 0.0662, 0.7635], ["O", 0.301, 0.6623, 0.9635], ["Al", 0.6712, 0.6287, 0.787], ["O", 0.9251, 0.4725, 0.752], ["N", 0.534, 0.0639, 0.6527], ["Ge", 0.1504, 0.1871, 0.7359], ["O", 0.6193, 0.3451, 0.7605], ["O", 0.8777, 0.8973, 0.8654], ["O", 0.115, 0.4762, 0.6639], ["O", 0.2472, 0.1704, 0.7063], ["O", 0.3227, 0.3884, 0.8848], ["Al", 0.9663, 0.1338, 0.6347], ["Ge", 0.8223, 0.5976, 0.83], ["Al", 0.7397, 0.8555, 0.891], ["O", 0.1261, 0.3206, 0.6127], ["O", 0.4975, 0.9937, 0.9671], ["O", 0.8201, 0.0073, 0.9135], ["Al", 0.0166, 0.4435, 0.8282]]}, "definitions": "The barrier for holes is the channel's valence edge less the insulator's, and that for electrons is the insulator's conduction edge less the channel's. By our own rule, the glass's valence edge passes over one filled level for every 20 anions, which in oxides usually puts it 0.2 to 0.7 eV under the highest, and with nitrogen can put it further. Its conduction edge passes over up to as many empty levels that are spread over fewer than ten atoms.", "run_times": ["r²SCAN and HSE06 on the channel's crystal (8 atoms): 8 s on 16 vCPUs (Intel Xeon).", "melt, quench and vibrations of the glass with PET-MAD, 6 runs (119 atoms): 2,184 to 2,567 s each on 4 vCPUs (AMD EPYC).", "r²SCAN relaxation of the glass in the DFT code, 6 runs (119 atoms): 237 to 521 s each on 16 vCPUs (Intel Xeon).", "levels of the glass in the DFT code, once with HSE06 and twice with dielectric-dependent PBE0, 6 runs (119 atoms): 256 to 928 s each on 16 vCPUs (AMD EPYC, Intel Xeon).", "melt and quench of the insulator on the channel with PET-MAD, 10 runs (292 atoms): 1,100 to 2,291 s each on 16 vCPUs (AMD EPYC).", "r²SCAN relaxation of the stack in the DFT code, 10 runs (388 atoms): 215 to 598 s each on 16 vCPUs (AMD EPYC, Intel Xeon)."]}